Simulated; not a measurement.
{"series": "H replaced by X (11.9 per nm², or 3/4 for each (1×1) cell of the unreconstructed face), on diamond(100)-(2×1), with one H on each dimer atom", "what_changes": "the halogen X", "about": "These values are gathered from the members' own records, and the series may have further members that aren't given here. A pair of members is compared in the methods that have both. The methods disagree on it if two put it in opposite orders, each by more than any stated margin, and it's otherwise too close to tell if one is within that margin. Signs are counted likewise. A percentage is null where the mean size is within the margin. Agreement between methods doesn't show that they're right.", "quantities": [{"quantity": "the mean energy of H(surface) + HX(g) → X(surface) + H₂(g), in eV", "methods_and_checks": ["r²SCAN+rVV10, on the lowest structures that a search on learned potentials and DFT's relaxations found. A mean or a change counts from the starting surface. RPBE, rev-vdW-DF2 and HSE06 are single points on the r²SCAN+rVV10 structures and lattice, and of those only rev-vdW-DF2 has dispersion. The cell keeps the untreated lattice, so a modified layer can be strained. Energies have no zero-point, thermal or spin–orbit terms, and none is a barrier. Against measurements, r²SCAN+rVV10 overbound atoms on metals by a mean 12% of their bonds (28% for halogens), where RPBE erred by 5%, and its shifts of levels were off by 38%. Both missed our marks. No binding energy was checked on a semiconductor."], "members": [{"member": "F", "note": "The added atoms lie on the surface, and break none of its back bonds.", "r²SCAN+rVV10": 0.89, "RPBE": 1.11, "rev-vdW-DF2": 0.89, "HSE06": 1.1}, {"member": "Cl", "note": "The added atoms lie on the surface, and break none of its back bonds.", "r²SCAN+rVV10": 1.5, "RPBE": 1.97, "rev-vdW-DF2": 1.4, "HSE06": 1.81}, {"member": "Br", "note": "Back bonds broken in the cell, besides those of the atoms that were exchanged: 32. Added atoms that lie beneath a neighbour: 0. Atoms other than H, N, O, S and halogens that lie over 1.2 Å from the starting places that they best match: 30 C (up to 3.6 Å; 16 lifted by over 1.5 Å, and at most 3.3). With so many moved, another matching of the atoms could give far fewer broken and new bonds. New bonds among the surface's own atoms: 16 C–C.", "r²SCAN+rVV10": 1.76, "RPBE": 1.89, "rev-vdW-DF2": 1.72, "HSE06": 2.19}, {"member": "I", "note": "Back bonds broken in the cell, besides those of the atoms that were exchanged: 32. Added atoms that lie beneath a neighbour: 0. Atoms other than H, N, O, S and halogens that lie over 1.2 Å from the starting places that they best match: 18 C (up to 3.7 Å; 16 lifted by over 1.5 Å, and at most 3.4). With so many moved, another matching of the atoms could give far fewer broken and new bonds. New bonds among the surface's own atoms: 16 C–C. Of the added I, 6 pairs lie only 3.02 to 3.24 Å apart, against 2.67 in I₂(g). That is beyond our limit for a bond, and they may be partly bonded or only crowded. Its own record lists a doubt.", "r²SCAN+rVV10": 2.0, "RPBE": 2.23, "rev-vdW-DF2": 1.89, "HSE06": 2.53}], "agreement": {"margin": 0.03, "all methods": {"on_each_member's_sign": {"agree": 4, "disagree": 0}, "on_each_pair's_order": {"agree": 5, "disagree": 1}}, "RPBE against r²SCAN+rVV10": {"on_each_member's_sign": {"agree": 4, "disagree": 0}, "on_each_pair's_order": {"agree": 5, "disagree": 1}, "mean_difference": 0.262, "mean_absolute_difference_as_percent_of_the_mean_size": 17.1, "mean_absolute_difference_in_changes_between_members_as_percent_of_their_mean_size": 28.7}, "rev-vdW-DF2 against r²SCAN+rVV10": {"on_each_member's_sign": {"agree": 4, "disagree": 0}, "on_each_pair's_order": {"agree": 6, "disagree": 0}, "mean_difference": -0.0625, "mean_absolute_difference_as_percent_of_the_mean_size": 4.1, "mean_absolute_difference_in_changes_between_members_as_percent_of_their_mean_size": 10.9}, "HSE06 against r²SCAN+rVV10": {"on_each_member's_sign": {"agree": 4, "disagree": 0}, "on_each_pair's_order": {"agree": 6, "disagree": 0}, "mean_difference": 0.37, "mean_absolute_difference_as_percent_of_the_mean_size": 24.1, "mean_absolute_difference_in_changes_between_members_as_percent_of_their_mean_size": 30.1}}}, {"quantity": "the rise of the vacuum level over the slab's inside, in eV", "methods_and_checks": [{"for": ["F", "Cl"], "about": "r²SCAN+rVV10, on the lowest structures that a search on learned potentials and DFT's relaxations found. A mean or a change counts from the starting surface. RPBE, rev-vdW-DF2 and HSE06 are single points on the r²SCAN+rVV10 structures and lattice, and of those only rev-vdW-DF2 has dispersion. The cell keeps the untreated lattice, so a modified layer can be strained. Energies have no zero-point, thermal or spin–orbit terms, and none is a barrier. Against measurements, r²SCAN+rVV10 overbound atoms on metals by a mean 12% of their bonds (28% for halogens), where RPBE erred by 5%, and its shifts of levels were off by 38%. Both missed our marks. No binding energy was checked on a semiconductor."}, {"for": ["Br", "I"], "about": "r²SCAN+rVV10, on the lowest structures that a search on learned potentials and DFT's relaxations found. A mean or a change counts from the starting surface. RPBE, rev-vdW-DF2 and HSE06 are single points on the r²SCAN+rVV10 structures and lattice, and of those only rev-vdW-DF2 has dispersion. The cell keeps the untreated lattice, so a modified layer can be strained. Energies have no zero-point, thermal or spin–orbit terms, and none is a barrier. Against measurements, r²SCAN+rVV10 overbound atoms on metals by a mean 12% of their bonds (28% for halogens), where RPBE erred by 5%, and its shifts of levels were off by 38%. Both missed our marks. No binding energy was checked on a semiconductor. A rebuilt layer's shift of levels depends on the structure that its search ended in, which all the methods share. In 76 such layers a second search moved it by a mean 22% (0.24 eV) in r²SCAN+rVV10, and by up to 2 eV, with a change of sign. It moved 78 plain overlayers' shifts by a mean 4%, and seven of those by 0.05 to 0.5 eV."}], "members": [{"member": "F", "r²SCAN+rVV10": 3.3, "RPBE": 3.16, "rev-vdW-DF2": 3.2, "HSE06": 3.49}, {"member": "Cl", "r²SCAN+rVV10": 2.42, "RPBE": 2.29, "rev-vdW-DF2": 2.25, "HSE06": 2.47}, {"member": "Br", "r²SCAN+rVV10": 2.01, "RPBE": 1.89, "rev-vdW-DF2": 1.81, "HSE06": 2.06}, {"member": "I", "note": "Its own record lists a doubt.", "r²SCAN+rVV10": 1.58, "RPBE": 1.57, "rev-vdW-DF2": 1.52, "HSE06": 1.6}], "agreement": {"margin": 0.03, "all methods": {"on_each_member's_sign": {"agree": 4, "disagree": 0}, "on_each_pair's_order": {"agree": 6, "disagree": 0}}, "RPBE against r²SCAN+rVV10": {"on_each_member's_sign": {"agree": 4, "disagree": 0}, "on_each_pair's_order": {"agree": 6, "disagree": 0}, "mean_difference": -0.1, "mean_absolute_difference_as_percent_of_the_mean_size": 4.3, "mean_absolute_difference_in_changes_between_members_as_percent_of_their_mean_size": 7.2}, "rev-vdW-DF2 against r²SCAN+rVV10": {"on_each_member's_sign": {"agree": 4, "disagree": 0}, "on_each_pair's_order": {"agree": 6, "disagree": 0}, "mean_difference": -0.132, "mean_absolute_difference_as_percent_of_the_mean_size": 5.7, "mean_absolute_difference_in_changes_between_members_as_percent_of_their_mean_size": 8.8}, "HSE06 against r²SCAN+rVV10": {"on_each_member's_sign": {"agree": 4, "disagree": 0}, "on_each_pair's_order": {"agree": 6, "disagree": 0}, "mean_difference": 0.0775, "mean_absolute_difference_as_percent_of_the_mean_size": 3.3, "mean_absolute_difference_in_changes_between_members_as_percent_of_their_mean_size": 9.2}}}, {"quantity": "the energy to take off CX(g), in eV", "methods_and_checks": ["r²SCAN+rVV10. Each value is one local removal from the lowest structure that a search found, with ligands from within 5 Å. What stays behind was only relaxed, so a value is an upper bound, and can jump by several eV between members with the atom that was within reach and how well its hole heals. All the methods share those structures, so their agreement doesn't make such a jump a trend in etching. None has been checked against a measurement. RPBE, rev-vdW-DF2 and HSE06 are single points on the r²SCAN+rVV10 structures and lattice, and of those only rev-vdW-DF2 has dispersion. The cell keeps the untreated lattice, so a modified layer can be strained. Energies have no zero-point, thermal or spin–orbit terms, and none is a barrier."], "members": [{"member": "F", "note": "Bonds cut: 3 C–C. It had 1 of its 1 ligand already.", "r²SCAN+rVV10": 8.79, "RPBE": 7.68, "rev-vdW-DF2": 8.66, "HSE06": 9.02}, {"member": "Cl", "note": "Bonds cut: 3 C–C. It had 1 of its 1 ligand already.", "r²SCAN+rVV10": 7.0, "RPBE": 5.52, "rev-vdW-DF2": 7.03, "HSE06": 7.15}], "agreement": {"margin": 0.03, "all methods": {"on_each_member's_sign": {"agree": 2, "disagree": 0}, "on_each_pair's_order": {"agree": 1, "disagree": 0}}, "RPBE against r²SCAN+rVV10": {"on_each_member's_sign": {"agree": 2, "disagree": 0}, "on_each_pair's_order": {"agree": 1, "disagree": 0}, "mean_difference": -1.29, "mean_absolute_difference_as_percent_of_the_mean_size": 16.4, "mean_absolute_difference_in_changes_between_members_as_percent_of_their_mean_size": 20.7}, "rev-vdW-DF2 against r²SCAN+rVV10": {"on_each_member's_sign": {"agree": 2, "disagree": 0}, "on_each_pair's_order": {"agree": 1, "disagree": 0}, "mean_difference": -0.05, "mean_absolute_difference_as_percent_of_the_mean_size": 1.0, "mean_absolute_difference_in_changes_between_members_as_percent_of_their_mean_size": 8.9}, "HSE06 against r²SCAN+rVV10": {"on_each_member's_sign": {"agree": 2, "disagree": 0}, "on_each_pair's_order": {"agree": 1, "disagree": 0}, "mean_difference": 0.19, "mean_absolute_difference_as_percent_of_the_mean_size": 2.4, "mean_absolute_difference_in_changes_between_members_as_percent_of_their_mean_size": 4.5}}}, {"quantity": "the energy to take off CX₂(g), in eV", "methods_and_checks": ["r²SCAN+rVV10. Each value is one local removal from the lowest structure that a search found, with ligands from within 5 Å. What stays behind was only relaxed, so a value is an upper bound, and can jump by several eV between members with the atom that was within reach and how well its hole heals. All the methods share those structures, so their agreement doesn't make such a jump a trend in etching. None has been checked against a measurement. RPBE, rev-vdW-DF2 and HSE06 are single points on the r²SCAN+rVV10 structures and lattice, and of those only rev-vdW-DF2 has dispersion. The cell keeps the untreated lattice, so a modified layer can be strained. Energies have no zero-point, thermal or spin–orbit terms, and none is a barrier."], "members": [{"member": "F", "note": "Bonds cut: 3 C–C, 1 C–H and 2 C–F. It had none of its 2 ligands, and took 2 from other atoms.", "r²SCAN+rVV10": 7.93, "RPBE": 6.66, "rev-vdW-DF2": 7.83, "HSE06": 7.96}, {"member": "Cl", "note": "Bonds cut: 3 C–C, 1 C–H and 2 C–Cl. It had none of its 2 ligands, and took 2 from other atoms.", "r²SCAN+rVV10": 5.73, "RPBE": 3.45, "rev-vdW-DF2": 5.4, "HSE06": 5.48}, {"member": "Br", "note": "Bonds cut: 2 C–C. It had 2 of its 2 ligands already.", "r²SCAN+rVV10": 5.97, "RPBE": 3.5, "rev-vdW-DF2": 5.62, "HSE06": 5.44}, {"member": "I", "note": "Bonds cut: 2 C–C. It had 2 of its 2 ligands already. Its own record lists a doubt.", "r²SCAN+rVV10": 4.21, "RPBE": 1.89, "rev-vdW-DF2": 4.12, "HSE06": 3.69}], "agreement": {"margin": 0.03, "all methods": {"on_each_member's_sign": {"agree": 4, "disagree": 0}, "on_each_pair's_order": {"agree": 5, "disagree": 1}}, "RPBE against r²SCAN+rVV10": {"on_each_member's_sign": {"agree": 4, "disagree": 0}, "on_each_pair's_order": {"agree": 6, "disagree": 0}, "mean_difference": -2.08, "mean_absolute_difference_as_percent_of_the_mean_size": 35.0, "mean_absolute_difference_in_changes_between_members_as_percent_of_their_mean_size": 31.9}, "rev-vdW-DF2 against r²SCAN+rVV10": {"on_each_member's_sign": {"agree": 4, "disagree": 0}, "on_each_pair's_order": {"agree": 6, "disagree": 0}, "mean_difference": -0.217, "mean_absolute_difference_as_percent_of_the_mean_size": 3.6, "mean_absolute_difference_in_changes_between_members_as_percent_of_their_mean_size": 8.9}, "HSE06 against r²SCAN+rVV10": {"on_each_member's_sign": {"agree": 4, "disagree": 0}, "on_each_pair's_order": {"agree": 5, "disagree": 1}, "mean_difference": -0.317, "mean_absolute_difference_as_percent_of_the_mean_size": 5.6, "mean_absolute_difference_in_changes_between_members_as_percent_of_their_mean_size": 17.1}}}, {"quantity": "the energy to take off CX₄(g), in eV", "methods_and_checks": ["r²SCAN+rVV10. Each value is one local removal from the lowest structure that a search found, with ligands from within 5 Å. What stays behind was only relaxed, so a value is an upper bound, and can jump by several eV between members with the atom that was within reach and how well its hole heals. All the methods share those structures, so their agreement doesn't make such a jump a trend in etching. None has been checked against a measurement. RPBE, rev-vdW-DF2 and HSE06 are single points on the r²SCAN+rVV10 structures and lattice, and of those only rev-vdW-DF2 has dispersion. The cell keeps the untreated lattice, so a modified layer can be strained. Energies have no zero-point, thermal or spin–orbit terms, and none is a barrier."], "members": [{"member": "F", "note": "Bonds cut: 3 C–C and 3 C–F. It had 1 of its 4 ligands, and took 3 from other atoms.", "r²SCAN+rVV10": 7.24, "RPBE": 5.78, "rev-vdW-DF2": 7.23, "HSE06": 7.06}, {"member": "Cl", "note": "Bonds cut: 3 C–C and 3 C–Cl. It had 1 of its 4 ligands, and took 3 from other atoms.", "r²SCAN+rVV10": 3.16, "RPBE": 0.28, "rev-vdW-DF2": 3.57, "HSE06": 2.7}, {"member": "Br", "note": "Bonds cut: 2 C–C and 3 C–Br. It had 1 of its 4 ligands, and took 3 from other atoms.", "r²SCAN+rVV10": 4.56, "RPBE": 1.6, "rev-vdW-DF2": 4.42, "HSE06": 3.47}, {"member": "I", "note": "Bonds cut: 2 C–C and 3 C–I. It had 1 of its 4 ligands, and took 3 from other atoms. Its own record lists a doubt.", "r²SCAN+rVV10": 1.99, "RPBE": -1.29, "rev-vdW-DF2": 2.6, "HSE06": 0.51}], "agreement": {"margin": 0.03, "all methods": {"on_each_member's_sign": {"agree": 3, "disagree": 1}, "on_each_pair's_order": {"agree": 6, "disagree": 0}}, "RPBE against r²SCAN+rVV10": {"on_each_member's_sign": {"agree": 3, "disagree": 1}, "on_each_pair's_order": {"agree": 6, "disagree": 0}, "mean_difference": -2.65, "mean_absolute_difference_as_percent_of_the_mean_size": 62.4, "mean_absolute_difference_in_changes_between_members_as_percent_of_their_mean_size": 32.3}, "rev-vdW-DF2 against r²SCAN+rVV10": {"on_each_member's_sign": {"agree": 4, "disagree": 0}, "on_each_pair's_order": {"agree": 6, "disagree": 0}, "mean_difference": 0.218, "mean_absolute_difference_as_percent_of_the_mean_size": 6.9, "mean_absolute_difference_in_changes_between_members_as_percent_of_their_mean_size": 15.6}, "HSE06 against r²SCAN+rVV10": {"on_each_member's_sign": {"agree": 4, "disagree": 0}, "on_each_pair's_order": {"agree": 6, "disagree": 0}, "mean_difference": -0.802, "mean_absolute_difference_as_percent_of_the_mean_size": 18.9, "mean_absolute_difference_in_changes_between_members_as_percent_of_their_mean_size": 26.4}}}]}